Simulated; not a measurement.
{"formula": "RbCdClF2", "space_group": "P4mm", "property": "band gap", "method": {"name": "HSE06, without phonons or spin–orbit coupling, but for the values that name the coupling", "program": "dft"}, "values": {"band_gap_eV": 5.01, "gap_type": "direct", "valence_top_at": "Γ", "conduction_bottom_at": "Γ", "least_direct_gap_eV": 5.01, "band_gap_with_spin_orbit_eV": 4.97}, "structure": {"cell": {"a": 4.273, "c": 6.203}, "sites": [["Rb", "1a", 0, 0, 0], ["Cd", "1b", 0.5, 0.5, 0.3938], ["Cl", "1b", 0.5, 0.5, 0.7947], ["F", "2c", 0.5, 0, 0.2947]], "relaxed_in": "r²SCAN", "starting_structure": "a calculated one, made by putting other elements into a structure from the Materials Project or the Crystallography Open Database and relaxing it with the learned potential PET-OMat"}, "ground_state": {"method": "r²SCAN", "program": "dft", "energy_above_hull_meV_per_atom": 53, "band_gap_eV": 4.05, "magnetic_order": "none"}, "notes_on_the_results": {"notes": ["The valence bands are as high at Z, to within 0.01 eV.", "The gap with spin–orbit coupling is HSE06's, less the 0.04 eV that the coupling takes from the gap in r²SCAN on this structure."], "on_the_method": {"known_error": "In our tests on ten ionic halides to which it gave 4 to 6 eV, HSE06 was 1.1 to 2.6 eV narrower than the measured band gap."}}, "run_times": {"this_property": ["HSE06 single point with band energies (5 atoms, 75 k-points, bands at 6 k-points): 16 s on 16 vCPUs (Intel Xeon).", "r²SCAN+SOC single point with band energies (5 atoms, 96 k-points, with a search for the band edges over many further k-points): 12 s on 16 vCPUs (Intel Xeon).", "Together these used 7.5 vCPU-minutes.", "Of these, the runs added for a study of the band edges with spin–orbit coupling (methods run: r²SCAN+SOC) used 3.2 vCPU-minutes.", "A calculation may also rest on runs that weren't added for it."]}}